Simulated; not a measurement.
{"material": "amorphous Ga₀.₇Al₀.₃O₀.₉₁N₀.₃₉ on GaN", "family": "amorphous insulators on GaN and silicon carbide", "design": {"channel": "GaN", "host": "Ga", "guest": "Al", "share": 0.3, "nitrogen": 0.3}, "what": "one periodic stack of amorphous Ga₀.₇Al₀.₃O₀.₉₁N₀.₃₉ and GaN(0001), with two interfaces", "formula": "Al18Ga162H18N146O60", "method": "Quenched from the melt with the learned potential PET-MAD, and partly relaxed in r²SCAN with the channel's inner planes held. The barriers use this stack's line-up, HSE06 edges for the channel, and dielectric-dependent PBE0 edges for the vibrating glass. The channel is two mirrored halves, whose backs are capped with hydrogen and face each other across a gap.", "check_against_measurements": {"summary": "Barriers for holes were compared with 18 photoemission values from three groups, mostly of simple oxides on GaN. A change of insulator within one group's values was 0.63 eV off, against 1.03 eV for predicting no change, but among the metal oxides alone it was hardly better than predicting no change. Barriers for electrons failed the same check (1.6 eV off, no better than no change), and oxynitrides, the interface's own dipole and the other properties are unchecked.", "properties": {"barrier for holes": {"bar": "missed, with an error in a change of 0.63 eV, where 0.5 was allowed and predicting no change gives 1.03", "least_change_taken_as_resolved": "0.65 eV"}}, "failed": {"barrier for electrons": "an error in a change of 1.63 eV, against a bar of 0.50 and 1.60 for predicting no change"}}, "known_limit": "Against 12 measured cases on GaN and SiC, ten of this method's conduction edges were within about 0.8 eV, as often high as low. MgO's was about 3 eV too low, and that of an oxide of Al and Ti 1.5 eV too high. So a change in the barrier for electrons between insulators was no better than predicting none.", "caveats": ["By our own rule, a cell is partly crystallised if its cations' strongest Bragg peak is over half a perfect crystal's. Glassy ones have 0.15 to 0.4 of it, and some lie between.", "The hybrid's gaps of these glasses can miss those of real films by about 2 eV either way. Silica's is 9.9 eV against a measured 8.9 (Afanas'ev and Stesmans, 2000), and MgO's barriers on GaN are 2.3 eV for holes and 0.1 for electrons, against a measured 1.2 and 2.8 (Supardan and colleagues, 2019)."], "against_photoemission": "This very pair wasn't compared. In the check's Ga₂O₃ on GaN, the insulator's conduction edge over the channel's valence edge is 0.38 eV below one group's measured value, and the barrier for holes is within 0.1 eV of one group's measured value. Nitrogen moves the valence edge, and this design may miss by another amount.", "quench_ps": 13.8, "partly_crystallised": false, "strongest_bragg_peak_of_the_cations": 0.243, "barriers_ev": {"electrons": 0.259, "holes": 0.618}, "r2scan_gap_at_one_k_point_ev": 1.306, "largest_force_left_ev_angstrom": 0.818, "structure_from_learned_potential": {"lattice_angstrom": [[9.567, 5.524, 0.0], [-9.567, 5.524, 0.0], [0.0, 0.0, 48.006]], "sites_fractional": [["Ga", 0.002, 0.5001, 0.5837], ["Ga", 0.1684, 0.8336, 0.5849], ["Ga", 0.0023, 0.9977, 0.5828], ["Ga", 0.1738, 0.3385, 0.585], ["Ga", 0.3369, 0.6701, 0.5856], ["Ga", 0.338, 0.1668, 0.5822], ["Ga", 0.5021, 0.5038, 0.5852], ["Ga", 0.6693, 0.837, 0.5843], ["Ga", 0.5023, 0.0019, 0.5849], ["Ga", 0.6718, 0.3337, 0.5828], ["Ga", 0.8365, 0.6692, 0.5839], ["Ga", 0.835, 0.1675, 0.5854], ["N", 0.1708, 0.6687, 0.5711], ["N", 0.3342, 0.9992, 0.5707], ["N", 0.17, 0.169, 0.5711], ["N", 0.3366, 0.5043, 0.5715], ["N", 0.5021, 0.8339, 0.5713], ["N", 0.5036, 0.3357, 0.5712], ["N", 0.6691, 0.6698, 0.5712], ["N", 0.8367, 0.0023, 0.5717], ["N", 0.6701, 0.1672, 0.5704], ["N", 0.8346, 0.5026, 0.5705], ["N", 0.0032, 0.8327, 0.5703], ["N", 0.0036, 0.3308, 0.5716], ["Ga", 0.1676, 0.6671, 0.5306], ["Ga", 0.3333, 0.9992, 0.5302], ["Ga", 0.167, 0.1674, 0.5303], ["Ga", 0.3336, 0.5009, 0.5307], ["Ga", 0.4998, 0.833, 0.5306], ["Ga", 0.5008, 0.3342, 0.5302], ["Ga", 0.6669, 0.6671, 0.5305], ["Ga", 0.8334, 0.0005, 0.5305], ["Ga", 0.6671, 0.1663, 0.5302], ["Ga", 0.8337, 0.5006, 0.5301], ["Ga", 0.0007, 0.8328, 0.53], ["Ga", 0.0003, 0.3325, 0.5307], ["N", 0.0, 0.5, 0.517], ["N", 0.1667, 0.8333, 0.517], ["N", 0.0, 0.0, 0.517], ["N", 0.1667, 0.3333, 0.517], ["N", 0.3333, 0.6667, 0.517], ["N", 0.3333, 0.1667, 0.517], ["N", 0.5, 0.5, 0.517], ["N", 0.6667, 0.8333, 0.517], ["N", 0.5, 0.0, 0.517], ["N", 0.6667, 0.3333, 0.517], ["N", 0.8333, 0.6667, 0.517], ["N", 0.8333, 0.1667, 0.517], ["Ga", 0.0, 0.5, 0.4763], ["Ga", 0.1667, 0.8333, 0.4763], ["Ga", 0.0, 0.0, 0.4763], ["Ga", 0.1667, 0.3333, 0.4763], ["Ga", 0.3333, 0.6667, 0.4763], ["Ga", 0.3333, 0.1667, 0.4763], ["Ga", 0.5, 0.5, 0.4763], ["Ga", 0.6667, 0.8333, 0.4763], ["Ga", 0.5, 0.0, 0.4763], ["Ga", 0.6667, 0.3333, 0.4763], ["Ga", 0.8333, 0.6667, 0.4763], ["Ga", 0.8333, 0.1667, 0.4763], ["N", 0.1667, 0.6667, 0.4629], ["N", 0.3333, 1.0, 0.4629], ["N", 0.1667, 0.1667, 0.4629], ["N", 0.3333, 0.5, 0.4629], ["N", 0.5, 0.8333, 0.4629], ["N", 0.5, 0.3333, 0.4629], ["N", 0.6667, 0.6667, 0.4629], ["N", 0.8333, 1.0, 0.4629], ["N", 0.6667, 0.1667, 0.4629], ["N", 0.8333, 0.5, 0.4629], ["N", 0.0, 0.8333, 0.4629], ["N", 1.0, 0.3333, 0.4629], ["Ga", 0.1667, 0.6667, 0.4222], ["Ga", 0.3333, 1.0, 0.4222], ["Ga", 0.1667, 0.1667, 0.4222], ["Ga", 0.3333, 0.5, 0.4222], ["Ga", 0.5, 0.8333, 0.4222], ["Ga", 0.5, 0.3333, 0.4222], ["Ga", 0.6667, 0.6667, 0.4222], ["Ga", 0.8333, 1.0, 0.4222], ["Ga", 0.6667, 0.1667, 0.4222], ["Ga", 0.8333, 0.5, 0.4222], ["Ga", 0.0, 0.8333, 0.4222], ["Ga", 1.0, 0.3333, 0.4222], ["N", 0.0, 0.5, 0.4088], ["N", 0.1667, 0.8333, 0.4088], ["N", 0.0, 0.0, 0.4088], ["N", 0.1667, 0.3333, 0.4088], ["N", 0.3333, 0.6667, 0.4088], ["N", 0.3333, 0.1667, 0.4088], ["N", 0.5, 0.5, 0.4088], ["N", 0.6667, 0.8333, 0.4088], ["N", 0.5, 0.0, 0.4088], ["N", 0.6667, 0.3333, 0.4088], ["N", 0.8333, 0.6667, 0.4088], ["N", 0.8333, 0.1667, 0.4088], ["Ga", 0.0, 0.5, 0.3681], ["Ga", 0.1667, 0.8333, 0.3681], ["Ga", 0.0, 0.0, 0.3681], ["Ga", 0.1667, 0.3333, 0.3681], ["Ga", 0.3333, 0.6667, 0.3681], ["Ga", 0.3333, 0.1667, 0.3681], ["Ga", 0.5, 0.5, 0.3681], ["Ga", 0.6667, 0.8333, 0.3681], ["Ga", 0.5, 0.0, 0.3681], ["Ga", 0.6667, 0.3333, 0.3681], ["Ga", 0.8333, 0.6667, 0.3681], ["Ga", 0.8333, 0.1667, 0.3681], ["N", 0.1667, 0.6667, 0.3547], ["N", 0.3333, 1.0, 0.3547], ["N", 0.1667, 0.1667, 0.3547], ["N", 0.3333, 0.5, 0.3547], ["N", 0.5, 0.8333, 0.3547], ["N", 0.5, 0.3333, 0.3547], ["N", 0.6667, 0.6667, 0.3547], ["N", 0.8333, 1.0, 0.3547], ["N", 0.6667, 0.1667, 0.3547], ["N", 0.8333, 0.5, 0.3547], ["N", 0.0, 0.8333, 0.3547], ["N", 1.0, 0.3333, 0.3547], ["H", 0.3333, 1.0, 0.3335], ["H", 0.1667, 0.1667, 0.3335], ["H", 0.3333, 0.5, 0.3335], ["H", 0.5, 0.8333, 0.3335], ["H", 0.6667, 0.6667, 0.3335], ["H", 0.6667, 0.1667, 0.3335], ["H", 0.8333, 0.5, 0.3335], ["H", 0.0, 0.8333, 0.3335], ["H", 1.0, 0.3333, 0.3335], ["Ga", 0.0025, 0.5051, 0.002], ["Ga", 0.1702, 0.836, 0.0013], ["Ga", 0.9996, 0.0027, 0.0015], ["Ga", 0.1675, 0.3319, 0.0024], ["Ga", 0.3337, 0.6667, 0.9989], ["Ga", 0.3266, 0.1664, 0.9991], ["Ga", 0.4971, 0.5015, 0.0], ["Ga", 0.6673, 0.8445, 0.9991], ["Ga", 0.4936, 0.0017, 0.9988], ["Ga", 0.6642, 0.3347, 0.0005], ["Ga", 0.8364, 0.669, 0.0001], ["Ga", 0.8362, 0.1762, 0.9993], ["N", 0.1702, 0.6698, 0.0139], ["N", 0.333, 0.0044, 0.0139], ["N", 0.1654, 0.1657, 0.0152], ["N", 0.3341, 0.5027, 0.0139], ["N", 0.4989, 0.8368, 0.0126], ["N", 0.4968, 0.3345, 0.0122], ["N", 0.668, 0.6727, 0.0114], ["N", 0.8317, 0.0062, 0.0135], ["N", 0.6638, 0.1676, 0.0128], ["N", 0.8313, 0.5013, 0.0135], ["N", 0.0, 0.8326, 0.0137], ["N", 0.0019, 0.338, 0.0137], ["Ga", 0.168, 0.6674, 0.0544], ["Ga", 0.3339, 0.001, 0.0542], ["Ga", 0.167, 0.1662, 0.0549], ["Ga", 0.3337, 0.5009, 0.0543], ["Ga", 0.4998, 0.8339, 0.0536], ["Ga", 0.499, 0.333, 0.0537], ["Ga", 0.667, 0.6679, 0.0536], ["Ga", 0.833, 0.0008, 0.0541], ["Ga", 0.6662, 0.1661, 0.0537], ["Ga", 0.8328, 0.5001, 0.0544], ["Ga", 0.0002, 0.8333, 0.0544], ["Ga", 0.9999, 0.3332, 0.0544], ["N", 0.0, 0.5, 0.0674], ["N", 0.1667, 0.8333, 0.0674], ["N", 0.0, 0.0, 0.0674], ["N", 0.1667, 0.3333, 0.0674], ["N", 0.3333, 0.6667, 0.0674], ["N", 0.3333, 0.1667, 0.0674], ["N", 0.5, 0.5, 0.0674], ["N", 0.6667, 0.8333, 0.0674], ["N", 0.5, 0.0, 0.0674], ["N", 0.6667, 0.3333, 0.0674], ["N", 0.8333, 0.6667, 0.0674], ["N", 0.8333, 0.1667, 0.0674], ["Ga", 0.0, 0.5, 0.1082], ["Ga", 0.1667, 0.8333, 0.1082], ["Ga", 0.0, 0.0, 0.1082], ["Ga", 0.1667, 0.3333, 0.1082], ["Ga", 0.3333, 0.6667, 0.1082], ["Ga", 0.3333, 0.1667, 0.1082], ["Ga", 0.5, 0.5, 0.1082], ["Ga", 0.6667, 0.8333, 0.1082], ["Ga", 0.5, 0.0, 0.1082], ["Ga", 0.6667, 0.3333, 0.1082], ["Ga", 0.8333, 0.6667, 0.1082], ["Ga", 0.8333, 0.1667, 0.1082], ["N", 0.1667, 0.6667, 0.1215], ["N", 0.3333, 1.0, 0.1215], ["N", 0.1667, 0.1667, 0.1215], ["N", 0.3333, 0.5, 0.1215], ["N", 0.5, 0.8333, 0.1215], ["N", 0.5, 0.3333, 0.1215], ["N", 0.6667, 0.6667, 0.1215], ["N", 0.8333, 1.0, 0.1215], ["N", 0.6667, 0.1667, 0.1215], ["N", 0.8333, 0.5, 0.1215], ["N", 0.0, 0.8333, 0.1215], ["N", 1.0, 0.3333, 0.1215], ["Ga", 0.1667, 0.6667, 0.1623], ["Ga", 0.3333, 1.0, 0.1623], ["Ga", 0.1667, 0.1667, 0.1623], ["Ga", 0.3333, 0.5, 0.1623], ["Ga", 0.5, 0.8333, 0.1623], ["Ga", 0.5, 0.3333, 0.1623], ["Ga", 0.6667, 0.6667, 0.1623], ["Ga", 0.8333, 1.0, 0.1623], ["Ga", 0.6667, 0.1667, 0.1623], ["Ga", 0.8333, 0.5, 0.1623], ["Ga", 0.0, 0.8333, 0.1623], ["Ga", 1.0, 0.3333, 0.1623], ["N", 0.0, 0.5, 0.1756], ["N", 0.1667, 0.8333, 0.1756], ["N", 0.0, 0.0, 0.1756], ["N", 0.1667, 0.3333, 0.1756], ["N", 0.3333, 0.6667, 0.1756], ["N", 0.3333, 0.1667, 0.1756], ["N", 0.5, 0.5, 0.1756], ["N", 0.6667, 0.8333, 0.1756], ["N", 0.5, 0.0, 0.1756], ["N", 0.6667, 0.3333, 0.1756], ["N", 0.8333, 0.6667, 0.1756], ["N", 0.8333, 0.1667, 0.1756], ["Ga", 0.0, 0.5, 0.2164], ["Ga", 0.1667, 0.8333, 0.2164], ["Ga", 0.0, 0.0, 0.2164], ["Ga", 0.1667, 0.3333, 0.2164], ["Ga", 0.3333, 0.6667, 0.2164], ["Ga", 0.3333, 0.1667, 0.2164], ["Ga", 0.5, 0.5, 0.2164], ["Ga", 0.6667, 0.8333, 0.2164], ["Ga", 0.5, 0.0, 0.2164], ["Ga", 0.6667, 0.3333, 0.2164], ["Ga", 0.8333, 0.6667, 0.2164], ["Ga", 0.8333, 0.1667, 0.2164], ["N", 0.1667, 0.6667, 0.2297], ["N", 0.3333, 1.0, 0.2297], ["N", 0.1667, 0.1667, 0.2297], ["N", 0.3333, 0.5, 0.2297], ["N", 0.5, 0.8333, 0.2297], ["N", 0.5, 0.3333, 0.2297], ["N", 0.6667, 0.6667, 0.2297], ["N", 0.8333, 1.0, 0.2297], ["N", 0.6667, 0.1667, 0.2297], ["N", 0.8333, 0.5, 0.2297], ["N", 0.0, 0.8333, 0.2297], ["N", 1.0, 0.3333, 0.2297], ["H", 0.3333, 1.0, 0.251], ["H", 0.1667, 0.1667, 0.251], ["H", 0.3333, 0.5, 0.251], ["H", 0.5, 0.8333, 0.251], ["H", 0.6667, 0.6667, 0.251], ["H", 0.6667, 0.1667, 0.251], ["H", 0.8333, 0.5, 0.251], ["H", 0.0, 0.8333, 0.251], ["H", 1.0, 0.3333, 0.251], ["O", 0.7001, 0.67, 0.6754], ["Al", 0.9816, 0.3743, 0.8479], ["Ga", 0.0107, 0.8461, 0.9488], ["O", 0.3053, 0.1462, 0.9607], ["Al", 0.4247, 0.2801, 0.8894], ["Ga", 0.9728, 0.6074, 0.8871], ["Al", 0.598, 0.9237, 0.698], ["N", 0.033, 0.5686, 0.728], ["N", 0.9517, 0.2776, 0.7694], ["O", 0.9611, 0.6615, 0.6722], ["N", 0.1564, 0.4612, 0.9218], ["O", 0.6713, 0.7198, 0.7729], ["Ga", 0.3426, 0.9829, 0.6395], ["O", 0.5119, 0.821, 0.6692], ["O", 0.1347, 0.96, 0.9217], ["O", 0.6787, 0.3345, 0.6229], ["Al", 0.4601, 0.8997, 0.7498], ["N", 0.3934, 0.707, 0.7459], ["Ga", 0.2029, 0.9814, 0.885], ["O", 0.7764, 0.0772, 0.815], ["O", 0.264, 0.8602, 0.8672], ["Ga", 0.3833, 0.9124, 0.8366], ["Ga", 0.4953, 0.0204, 0.8929], ["Ga", 0.67, 0.6812, 0.6372], ["O", 0.3051, 0.7348, 0.8223], ["N", 0.8359, 0.6682, 0.9564], ["Al", 0.3594, 0.6703, 0.6612], ["Al", 0.1452, 0.6501, 0.6351], ["Ga", 0.6569, 0.1624, 0.9481], ["Ga", 0.7321, 0.311, 0.888], ["O", 0.6728, 0.8453, 0.6239], ["N", 0.9986, 0.4971, 0.622], ["O", 0.3498, 0.9611, 0.7607], ["O", 0.8158, 0.2459, 0.8618], ["O", 0.1419, 0.7031, 0.9096], ["O", 0.1509, 0.4117, 0.7157], ["Al", 0.7352, 0.0672, 0.849], ["O", 0.2661, 0.1088, 0.7197], ["O", 0.0008, 0.5286, 0.9636], ["Ga", 0.2023, 0.8872, 0.785], ["O", 0.3526, 0.0114, 0.8107], ["N", 0.7808, 0.4552, 0.7607], ["Al", 0.7399, 0.2359, 0.696], ["Ga", 0.9024, 0.3891, 0.7471], ["N", 0.3195, 0.3389, 0.9119], ["N", 0.9064, 0.7735, 0.7312], ["O", 0.8623, 0.9991, 0.7692], ["N", 0.3366, 0.6608, 0.9589], ["O", 0.1303, 0.0043, 0.7772], ["Ga", 0.0095, 0.8273, 0.6415], ["Ga", 0.9484, 0.6561, 0.7528], ["O", 0.2094, 0.3225, 0.6234], ["O", 0.1841, 0.6291, 0.6711], ["Ga", 0.601, 0.3871, 0.7419], ["Ga", 0.8512, 0.9068, 0.7365], ["Al", 0.9846, 0.1171, 0.8813], ["O", 0.5066, 0.5244, 0.9604], ["Ga", 0.4818, 0.835, 0.9448], ["Ga", 0.7642, 0.4199, 0.8002], ["O", 0.6926, 0.0788, 0.6772], ["Ga", 0.9754, 0.3111, 0.9298], ["N", 0.667, 0.8505, 0.9549], ["Ga", 0.1106, 0.3192, 0.7907], ["Ga", 0.8333, 0.4961, 0.9449], ["Al", 0.7858, 0.1034, 0.7799], ["Ga", 0.4191, 0.0935, 0.7056], ["N", 0.4997, 0.0028, 0.6233], ["Ga", 0.8506, 0.0239, 0.9461], ["O", 0.6656, 0.1429, 0.9097], ["O", 0.8611, 0.8323, 0.82], ["N", 0.5142, 0.5055, 0.6246], ["O", 0.4854, 0.9687, 0.7156], ["Al", 0.2754, 0.7218, 0.8858], ["O", 0.8642, 0.3803, 0.6757], ["O", 0.2002, 0.2868, 0.7606], ["N", 0.1674, 0.8262, 0.6256], ["O", 0.0051, 0.9155, 0.675], ["Ga", 0.264, 0.1646, 0.7563], ["O", 0.3151, 0.0236, 0.6742], ["N", 0.4796, 0.0031, 0.958], ["Ga", 0.1843, 0.204, 0.8438], ["O", 0.6045, 0.2513, 0.8104], ["O", 0.9236, 0.4267, 0.8159], ["O", 0.0762, 0.1635, 0.812], ["N", 0.0847, 0.0296, 0.8657], ["O", 0.5976, 0.2566, 0.7102], ["O", 0.4659, 0.3549, 0.6703], ["O", 0.6735, 0.8612, 0.7224], ["Ga", 0.5396, 0.6611, 0.7461], ["O", 0.8213, 0.9871, 0.8671], ["Al", 0.3501, 0.606, 0.8327], ["O", 0.516, 0.6443, 0.8266], ["O", 0.4568, 0.2359, 0.7638], ["O", 0.4323, 0.8366, 0.9067], ["Ga", 0.9116, 0.8643, 0.8575], ["O", 0.0558, 0.5592, 0.8578], ["O", 0.3817, 0.5353, 0.6741], ["O", 0.8395, 0.235, 0.7232], ["N", 0.3681, 0.2849, 0.8516], ["O", 0.3425, 0.1685, 0.6229], ["O", 0.5507, 0.997, 0.8566], ["N", 0.9823, 0.1445, 0.9184], ["Al", 0.0133, 0.5508, 0.6885], ["Ga", 0.0351, 0.2478, 0.734], ["Ga", 0.3204, 0.4651, 0.9421], ["N", 0.994, 0.9981, 0.9626], ["O", 0.6806, 0.3374, 0.9611], ["Ga", 0.5363, 0.5223, 0.6914], ["N", 0.8332, 0.1834, 0.9592], ["O", 0.1884, 0.4765, 0.8141], ["O", 0.1747, 0.8456, 0.9624], ["O", 0.686, 0.5161, 0.8183], ["Ga", 0.1627, 0.6141, 0.9411], ["N", 0.6065, 0.3578, 0.8763], ["O", 0.8116, 0.1655, 0.6245], ["Ga", 0.671, 0.674, 0.8088], ["Al", 0.1281, 0.0707, 0.6943], ["O", 0.8407, 0.7093, 0.6224], ["O", 0.0034, 0.0795, 0.7181], ["N", 0.0841, 0.2919, 0.8629], ["Ga", 0.155, 0.1647, 0.9398], ["Ga", 0.8499, 0.3451, 0.6371], ["Ga", 0.5328, 0.3493, 0.6356], ["N", 0.0621, 0.704, 0.7869], ["Ga", 0.6721, 0.6827, 0.9523], ["Ga", 0.0985, 0.6039, 0.814], ["Al", 0.3266, 0.3846, 0.6544], ["Ga", 0.6427, 0.9928, 0.6407], ["Ga", 0.8821, 0.7412, 0.6936], ["O", 0.9126, 0.7309, 0.8799], ["O", 0.0358, 0.999, 0.621], ["Ga", 0.5506, 0.3518, 0.8389], ["O", 0.3107, 0.661, 0.6251], ["O", 0.1927, 0.3189, 0.9652], ["N", 0.5372, 0.5053, 0.7288], ["Ga", 0.2161, 0.5794, 0.7328], ["N", 0.8786, 0.4423, 0.9111], ["O", 0.3153, 0.5976, 0.8701], ["O", 0.191, 0.2051, 0.6682], ["Al", 0.1721, 0.152, 0.6334], ["Ga", 0.2241, 0.4133, 0.8887], ["Al", 0.3116, 0.0118, 0.9415], ["O", 0.6031, 0.0457, 0.7706], ["Ga", 0.9714, 0.9862, 0.7968], ["Al", 0.4915, 0.1178, 0.7851], ["N", 0.3809, 0.0938, 0.9038]]}, "structure_after_r2scan": {"lattice_angstrom": [[9.567, 5.524, 0.0], [-9.567, 5.524, 0.0], [0.0, 0.0, 48.006]], "sites_fractional": [["Ga", 0.9978, 0.4985, 0.5838], ["Ga", 0.1676, 0.8314, 0.5846], ["Ga", 0.0027, 0.0009, 0.5826], ["Ga", 0.1686, 0.3377, 0.5861], ["Ga", 0.3332, 0.6676, 0.5854], ["Ga", 0.3339, 0.1672, 0.5826], ["Ga", 0.5018, 0.5058, 0.5851], ["Ga", 0.6692, 0.8371, 0.5838], ["Ga", 0.5006, 0.0025, 0.5854], ["Ga", 0.665, 0.3339, 0.5845], ["Ga", 0.8345, 0.6688, 0.5833], ["Ga", 0.833, 0.1687, 0.585], ["N", 0.1677, 0.6667, 0.5708], ["N", 0.3326, 0.9999, 0.5712], ["N", 0.1686, 0.1699, 0.5707], ["N", 0.3338, 0.5026, 0.5716], ["N", 0.5003, 0.8338, 0.5716], ["N", 0.4996, 0.3353, 0.5713], ["N", 0.669, 0.6714, 0.5706], ["N", 0.8362, 0.0037, 0.5714], ["N", 0.667, 0.1689, 0.5709], ["N", 0.8297, 0.5005, 0.5707], ["N", 0.0029, 0.834, 0.5705], ["N", 0.0007, 0.3314, 0.5711], ["Ga", 0.1671, 0.6667, 0.5305], ["Ga", 0.3334, 0.9996, 0.5305], ["Ga", 0.1672, 0.168, 0.5302], ["Ga", 0.3331, 0.5004, 0.531], ["Ga", 0.4995, 0.833, 0.5308], ["Ga", 0.5006, 0.3341, 0.5305], ["Ga", 0.6668, 0.6672, 0.5303], ["Ga", 0.8336, 0.0009, 0.5305], ["Ga", 0.6667, 0.167, 0.5306], ["Ga", 0.8327, 0.4998, 0.5303], ["Ga", 0.0007, 0.8331, 0.5301], ["Ga", 0.0004, 0.3326, 0.5307], ["N", 0.0, 0.5, 0.517], ["N", 0.1667, 0.8333, 0.517], ["N", 0.0, 0.0, 0.517], ["N", 0.1667, 0.3333, 0.517], ["N", 0.3333, 0.6667, 0.517], ["N", 0.3333, 0.1667, 0.517], ["N", 0.5, 0.5, 0.517], ["N", 0.6667, 0.8333, 0.517], ["N", 0.5, 0.0, 0.517], ["N", 0.6667, 0.3333, 0.517], ["N", 0.8333, 0.6667, 0.517], ["N", 0.8333, 0.1667, 0.517], ["Ga", 0.0, 0.5, 0.4763], ["Ga", 0.1667, 0.8333, 0.4763], ["Ga", 0.0, 0.0, 0.4763], ["Ga", 0.1667, 0.3333, 0.4763], ["Ga", 0.3333, 0.6667, 0.4763], ["Ga", 0.3333, 0.1667, 0.4763], ["Ga", 0.5, 0.5, 0.4763], ["Ga", 0.6667, 0.8333, 0.4763], ["Ga", 0.5, 0.0, 0.4763], ["Ga", 0.6667, 0.3333, 0.4763], ["Ga", 0.8333, 0.6667, 0.4763], ["Ga", 0.8333, 0.1667, 0.4763], ["N", 0.1667, 0.6667, 0.4629], ["N", 0.3333, 1.0, 0.4629], ["N", 0.1667, 0.1667, 0.4629], ["N", 0.3333, 0.5, 0.4629], ["N", 0.5, 0.8333, 0.4629], ["N", 0.5, 0.3333, 0.4629], ["N", 0.6667, 0.6667, 0.4629], ["N", 0.8333, 1.0, 0.4629], ["N", 0.6667, 0.1667, 0.4629], ["N", 0.8333, 0.5, 0.4629], ["N", 0.0, 0.8333, 0.4629], ["N", 1.0, 0.3333, 0.4629], ["Ga", 0.1667, 0.6667, 0.4222], ["Ga", 0.3333, 1.0, 0.4222], ["Ga", 0.1667, 0.1667, 0.4222], ["Ga", 0.3333, 0.5, 0.4222], ["Ga", 0.5, 0.8333, 0.4222], ["Ga", 0.5, 0.3333, 0.4222], ["Ga", 0.6667, 0.6667, 0.4222], ["Ga", 0.8333, 1.0, 0.4222], ["Ga", 0.6667, 0.1667, 0.4222], ["Ga", 0.8333, 0.5, 0.4222], ["Ga", 0.0, 0.8333, 0.4222], ["Ga", 1.0, 0.3333, 0.4222], ["N", 0.0, 0.5, 0.4088], ["N", 0.1667, 0.8333, 0.4088], ["N", 0.0, 0.0, 0.4088], ["N", 0.1667, 0.3333, 0.4088], ["N", 0.3333, 0.6667, 0.4088], ["N", 0.3333, 0.1667, 0.4088], ["N", 0.5, 0.5, 0.4088], ["N", 0.6667, 0.8333, 0.4088], ["N", 0.5, 0.0, 0.4088], ["N", 0.6667, 0.3333, 0.4088], ["N", 0.8333, 0.6667, 0.4088], ["N", 0.8333, 0.1667, 0.4088], ["Ga", 0.0, 0.5, 0.3681], ["Ga", 0.1667, 0.8333, 0.3681], ["Ga", 0.0, 0.0, 0.3681], ["Ga", 0.1667, 0.3333, 0.3681], ["Ga", 0.3333, 0.6667, 0.3681], ["Ga", 0.3333, 0.1667, 0.3681], ["Ga", 0.5, 0.5, 0.3681], ["Ga", 0.6667, 0.8333, 0.3681], ["Ga", 0.5, 0.0, 0.3681], ["Ga", 0.6667, 0.3333, 0.3681], ["Ga", 0.8333, 0.6667, 0.3681], ["Ga", 0.8333, 0.1667, 0.3681], ["N", 0.1667, 0.6667, 0.3547], ["N", 0.3333, 1.0, 0.3547], ["N", 0.1667, 0.1667, 0.3547], ["N", 0.3333, 0.5, 0.3547], ["N", 0.5, 0.8333, 0.3547], ["N", 0.5, 0.3333, 0.3547], ["N", 0.6667, 0.6667, 0.3547], ["N", 0.8333, 1.0, 0.3547], ["N", 0.6667, 0.1667, 0.3547], ["N", 0.8333, 0.5, 0.3547], ["N", 0.0, 0.8333, 0.3547], ["N", 1.0, 0.3333, 0.3547], ["H", 0.3333, 1.0, 0.3335], ["H", 0.1667, 0.1667, 0.3335], ["H", 0.3333, 0.5, 0.3335], ["H", 0.5, 0.8333, 0.3335], ["H", 0.6667, 0.6667, 0.3335], ["H", 0.6667, 0.1667, 0.3335], ["H", 0.8333, 0.5, 0.3335], ["H", 0.0, 0.8333, 0.3335], ["H", 1.0, 0.3333, 0.3335], ["Ga", 0.0016, 0.5018, 0.002], ["Ga", 0.1689, 0.8333, 0.0012], ["Ga", 0.9978, 0.9996, 0.0009], ["Ga", 0.1661, 0.3283, 0.0016], ["Ga", 0.3315, 0.6624, 0.9991], ["Ga", 0.3253, 0.1624, 0.9986], ["Ga", 0.4953, 0.498, 0.9996], ["Ga", 0.6659, 0.8406, 0.9985], ["Ga", 0.4915, 0.9966, 0.9986], ["Ga", 0.6616, 0.3292, 0.0005], ["Ga", 0.8346, 0.6647, 0.9998], ["Ga", 0.8345, 0.1727, 0.9988], ["N", 0.1686, 0.6671, 0.014], ["N", 0.3319, 0.0013, 0.0139], ["N", 0.1643, 0.1626, 0.0148], ["N", 0.3326, 0.4982, 0.0138], ["N", 0.4979, 0.8326, 0.0126], ["N", 0.4952, 0.3314, 0.0121], ["N", 0.6666, 0.669, 0.0114], ["N", 0.8302, 0.0027, 0.0133], ["N", 0.6622, 0.1633, 0.013], ["N", 0.8297, 0.4974, 0.0133], ["N", 0.9983, 0.8295, 0.0136], ["N", 0.0011, 0.3347, 0.0136], ["Ga", 0.1678, 0.6672, 0.0544], ["Ga", 0.3338, 0.0008, 0.0541], ["Ga", 0.1669, 0.1659, 0.0546], ["Ga", 0.3333, 0.5002, 0.0542], ["Ga", 0.4999, 0.8336, 0.0535], ["Ga", 0.4986, 0.3326, 0.0535], ["Ga", 0.6668, 0.6676, 0.0534], ["Ga", 0.8326, 0.0005, 0.0538], ["Ga", 0.6659, 0.1654, 0.0536], ["Ga", 0.8326, 0.4998, 0.0542], ["Ga", 1.0, 0.8329, 0.0542], ["Ga", 0.9999, 0.3328, 0.0542], ["N", 0.0, 0.5, 0.0674], ["N", 0.1667, 0.8333, 0.0674], ["N", 0.0, 0.0, 0.0674], ["N", 0.1667, 0.3333, 0.0674], ["N", 0.3333, 0.6667, 0.0674], ["N", 0.3333, 0.1667, 0.0674], ["N", 0.5, 0.5, 0.0674], ["N", 0.6667, 0.8333, 0.0674], ["N", 0.5, 0.0, 0.0674], ["N", 0.6667, 0.3333, 0.0674], ["N", 0.8333, 0.6667, 0.0674], ["N", 0.8333, 0.1667, 0.0674], ["Ga", 0.0, 0.5, 0.1082], ["Ga", 0.1667, 0.8333, 0.1082], ["Ga", 0.0, 0.0, 0.1082], ["Ga", 0.1667, 0.3333, 0.1082], ["Ga", 0.3333, 0.6667, 0.1082], ["Ga", 0.3333, 0.1667, 0.1082], ["Ga", 0.5, 0.5, 0.1082], ["Ga", 0.6667, 0.8333, 0.1082], ["Ga", 0.5, 0.0, 0.1082], ["Ga", 0.6667, 0.3333, 0.1082], ["Ga", 0.8333, 0.6667, 0.1082], ["Ga", 0.8333, 0.1667, 0.1082], ["N", 0.1667, 0.6667, 0.1215], ["N", 0.3333, 1.0, 0.1215], ["N", 0.1667, 0.1667, 0.1215], ["N", 0.3333, 0.5, 0.1215], ["N", 0.5, 0.8333, 0.1215], ["N", 0.5, 0.3333, 0.1215], ["N", 0.6667, 0.6667, 0.1215], ["N", 0.8333, 1.0, 0.1215], ["N", 0.6667, 0.1667, 0.1215], ["N", 0.8333, 0.5, 0.1215], ["N", 0.0, 0.8333, 0.1215], ["N", 1.0, 0.3333, 0.1215], ["Ga", 0.1667, 0.6667, 0.1623], ["Ga", 0.3333, 1.0, 0.1623], ["Ga", 0.1667, 0.1667, 0.1623], ["Ga", 0.3333, 0.5, 0.1623], ["Ga", 0.5, 0.8333, 0.1623], ["Ga", 0.5, 0.3333, 0.1623], ["Ga", 0.6667, 0.6667, 0.1623], ["Ga", 0.8333, 1.0, 0.1623], ["Ga", 0.6667, 0.1667, 0.1623], ["Ga", 0.8333, 0.5, 0.1623], ["Ga", 0.0, 0.8333, 0.1623], ["Ga", 1.0, 0.3333, 0.1623], ["N", 0.0, 0.5, 0.1756], ["N", 0.1667, 0.8333, 0.1756], ["N", 0.0, 0.0, 0.1756], ["N", 0.1667, 0.3333, 0.1756], ["N", 0.3333, 0.6667, 0.1756], ["N", 0.3333, 0.1667, 0.1756], ["N", 0.5, 0.5, 0.1756], ["N", 0.6667, 0.8333, 0.1756], ["N", 0.5, 0.0, 0.1756], ["N", 0.6667, 0.3333, 0.1756], ["N", 0.8333, 0.6667, 0.1756], ["N", 0.8333, 0.1667, 0.1756], ["Ga", 0.0, 0.5, 0.2164], ["Ga", 0.1667, 0.8333, 0.2164], ["Ga", 0.0, 0.0, 0.2164], ["Ga", 0.1667, 0.3333, 0.2164], ["Ga", 0.3333, 0.6667, 0.2164], ["Ga", 0.3333, 0.1667, 0.2164], ["Ga", 0.5, 0.5, 0.2164], ["Ga", 0.6667, 0.8333, 0.2164], ["Ga", 0.5, 0.0, 0.2164], ["Ga", 0.6667, 0.3333, 0.2164], ["Ga", 0.8333, 0.6667, 0.2164], ["Ga", 0.8333, 0.1667, 0.2164], ["N", 0.1667, 0.6667, 0.2297], ["N", 0.3333, 1.0, 0.2297], ["N", 0.1667, 0.1667, 0.2297], ["N", 0.3333, 0.5, 0.2297], ["N", 0.5, 0.8333, 0.2297], ["N", 0.5, 0.3333, 0.2297], ["N", 0.6667, 0.6667, 0.2297], ["N", 0.8333, 1.0, 0.2297], ["N", 0.6667, 0.1667, 0.2297], ["N", 0.8333, 0.5, 0.2297], ["N", 0.0, 0.8333, 0.2297], ["N", 1.0, 0.3333, 0.2297], ["H", 0.3333, 1.0, 0.251], ["H", 0.1667, 0.1667, 0.251], ["H", 0.3333, 0.5, 0.251], ["H", 0.5, 0.8333, 0.251], ["H", 0.6667, 0.6667, 0.251], ["H", 0.6667, 0.1667, 0.251], ["H", 0.8333, 0.5, 0.251], ["H", 0.0, 0.8333, 0.251], ["H", 1.0, 0.3333, 0.251], ["O", 0.7046, 0.6547, 0.6744], ["Al", 0.9796, 0.3608, 0.8502], ["Ga", 0.0069, 0.8392, 0.9485], ["O", 0.3024, 0.1374, 0.9605], ["Al", 0.42, 0.2591, 0.8888], ["Ga", 0.955, 0.5852, 0.8893], ["Al", 0.5968, 0.8886, 0.6959], ["N", 0.0399, 0.5236, 0.7261], ["N", 0.9538, 0.2462, 0.7686], ["O", 0.9632, 0.6288, 0.6722], ["N", 0.1614, 0.4611, 0.9195], ["O", 0.677, 0.6922, 0.7715], ["Ga", 0.3379, 0.97, 0.6402], ["O", 0.5093, 0.794, 0.6667], ["O", 0.1291, 0.9545, 0.9216], ["O", 0.6579, 0.3311, 0.6246], ["Al", 0.4628, 0.869, 0.7482], ["N", 0.3925, 0.6731, 0.7441], ["Ga", 0.1952, 0.9559, 0.885], ["O", 0.7757, 0.0583, 0.8152], ["O", 0.252, 0.8313, 0.8665], ["Ga", 0.3757, 0.883, 0.8368], ["Ga", 0.4818, 0.9877, 0.8929], ["Ga", 0.6741, 0.6818, 0.6367], ["O", 0.3029, 0.7073, 0.8212], ["N", 0.8325, 0.6592, 0.9564], ["Al", 0.3561, 0.6429, 0.6583], ["Al", 0.1325, 0.6404, 0.6367], ["Ga", 0.6525, 0.1503, 0.9476], ["Ga", 0.7214, 0.2847, 0.8886], ["O", 0.6827, 0.8489, 0.6232], ["N", 0.9856, 0.4922, 0.6219], ["O", 0.3559, 0.9357, 0.7586], ["O", 0.8117, 0.2277, 0.8622], ["O", 0.1251, 0.6925, 0.9107], ["O", 0.17, 0.3616, 0.7103], ["Al", 0.7299, 0.048, 0.849], ["O", 0.2675, 0.0839, 0.7202], ["O", 0.9991, 0.5204, 0.9635], ["Ga", 0.2085, 0.862, 0.7828], ["O", 0.3565, 0.9822, 0.809], ["N", 0.7862, 0.4254, 0.7598], ["Al", 0.7417, 0.2042, 0.6953], ["Ga", 0.9022, 0.3543, 0.7463], ["N", 0.3112, 0.3174, 0.9117], ["N", 0.9091, 0.7393, 0.7294], ["O", 0.8618, 0.967, 0.7694], ["N", 0.3309, 0.6505, 0.9596], ["O", 0.1342, 0.9777, 0.7768], ["Ga", 0.012, 0.8385, 0.6379], ["Ga", 0.955, 0.6233, 0.75], ["O", 0.1813, 0.3167, 0.6238], ["O", 0.1809, 0.5974, 0.6706], ["Ga", 0.6045, 0.3594, 0.7409], ["Ga", 0.845, 0.8641, 0.7373], ["Al", 0.9801, 0.1009, 0.8807], ["O", 0.5034, 0.5193, 0.9599], ["Ga", 0.4749, 0.8224, 0.9443], ["Ga", 0.77, 0.3963, 0.7998], ["O", 0.6959, 0.0486, 0.6768], ["Ga", 0.9724, 0.3093, 0.9276], ["N", 0.6638, 0.8434, 0.9549], ["Ga", 0.1138, 0.2898, 0.7897], ["Ga", 0.8287, 0.4833, 0.9458], ["Al", 0.7869, 0.0724, 0.7801], ["Ga", 0.4185, 0.0634, 0.7064], ["N", 0.4978, 0.999, 0.6242], ["Ga", 0.8485, 0.0206, 0.9455], ["O", 0.6537, 0.1163, 0.9096], ["O", 0.8628, 0.8081, 0.8199], ["N", 0.5242, 0.5161, 0.6238], ["O", 0.4865, 0.9372, 0.7139], ["Al", 0.2359, 0.6714, 0.8841], ["O", 0.8581, 0.3511, 0.6752], ["O", 0.2017, 0.2598, 0.7591], ["N", 0.1643, 0.8202, 0.6256], ["O", 0.9998, 0.8864, 0.6743], ["Ga", 0.2688, 0.1397, 0.7566], ["O", 0.3046, 0.0005, 0.6755], ["N", 0.475, 0.9926, 0.958], ["Ga", 0.1821, 0.1817, 0.8438], ["O", 0.6108, 0.2264, 0.81], ["O", 0.9389, 0.4189, 0.8172], ["O", 0.0795, 0.1368, 0.8112], ["N", 0.0791, 0.0089, 0.8658], ["O", 0.5995, 0.2249, 0.7101], ["O", 0.4383, 0.335, 0.6735], ["O", 0.671, 0.8265, 0.7214], ["Ga", 0.5419, 0.632, 0.7452], ["O", 0.8161, 0.9669, 0.8671], ["Al", 0.3563, 0.5837, 0.8316], ["O", 0.5244, 0.6287, 0.8256], ["O", 0.4615, 0.2099, 0.7637], ["O", 0.4116, 0.8059, 0.907], ["Ga", 0.9037, 0.8453, 0.8579], ["O", 0.0584, 0.5355, 0.8654], ["O", 0.3813, 0.5259, 0.6787], ["O", 0.8513, 0.2067, 0.721], ["N", 0.367, 0.2657, 0.851], ["O", 0.3362, 0.1724, 0.6234], ["O", 0.5445, 0.9731, 0.8565], ["N", 0.9776, 0.1396, 0.9173], ["Al", 0.0091, 0.5156, 0.6872], ["Ga", 0.0292, 0.2053, 0.7332], ["Ga", 0.3156, 0.4562, 0.9412], ["N", 0.9903, 0.9918, 0.9622], ["O", 0.6742, 0.326, 0.9614], ["Ga", 0.5446, 0.5112, 0.6905], ["N", 0.8308, 0.1779, 0.959], ["O", 0.205, 0.4578, 0.8094], ["O", 0.171, 0.8397, 0.9624], ["O", 0.6869, 0.49, 0.817], ["Ga", 0.1617, 0.6091, 0.941], ["N", 0.6048, 0.3422, 0.8765], ["O", 0.8023, 0.1636, 0.6237], ["Ga", 0.6769, 0.651, 0.8079], ["Al", 0.1252, 0.0282, 0.695], ["O", 0.8441, 0.7122, 0.6216], ["O", 0.0001, 0.0369, 0.7191], ["N", 0.0823, 0.2735, 0.8616], ["Ga", 0.1529, 0.1573, 0.9382], ["Ga", 0.8317, 0.341, 0.6363], ["Ga", 0.5015, 0.3465, 0.6369], ["N", 0.0719, 0.6774, 0.7825], ["Ga", 0.6702, 0.6764, 0.9515], ["Ga", 0.1169, 0.5737, 0.8059], ["Al", 0.2693, 0.3448, 0.6814], ["Ga", 0.6445, 0.9862, 0.6395], ["Ga", 0.8843, 0.7109, 0.6915], ["O", 0.8962, 0.7075, 0.8805], ["O", 0.0403, 0.0069, 0.621], ["Ga", 0.5505, 0.3287, 0.8386], ["O", 0.2994, 0.6547, 0.6241], ["O", 0.1867, 0.3122, 0.9643], ["N", 0.5396, 0.4769, 0.7279], ["Ga", 0.2244, 0.5445, 0.7277], ["N", 0.8672, 0.4157, 0.9127], ["O", 0.3144, 0.574, 0.8682], ["O", 0.1637, 0.1701, 0.6712], ["Al", 0.1725, 0.1651, 0.6344], ["Ga", 0.2239, 0.3946, 0.8874], ["Al", 0.3079, 0.0025, 0.9413], ["O", 0.607, 0.0161, 0.7694], ["Ga", 0.9762, 0.9591, 0.7964], ["Al", 0.4987, 0.0915, 0.7845], ["N", 0.3744, 0.071, 0.9029]]}, "definitions": "The barrier for holes is the channel's valence edge less the insulator's, and that for electrons is the insulator's conduction edge less the channel's. By our own rule, the glass's valence edge passes over one filled level for every 20 anions, which in oxides usually puts it 0.2 to 0.7 eV under the highest, and with nitrogen can put it further. Its conduction edge passes over up to as many empty levels that are spread over fewer than ten atoms.", "run_times": ["r²SCAN and HSE06 on the channel's crystal (4 atoms): 11 s on 16 vCPUs (Intel Xeon).", "melt, quench and vibrations of the glass with PET-MAD, 6 runs (129 atoms): 3,050 to 4,004 s each on 4 vCPUs (AMD EPYC).", "r²SCAN relaxation of the glass in the DFT code, 6 runs (129 atoms): 147 to 541 s each on 16 vCPUs (AMD EPYC, Intel Xeon).", "levels of the glass in the DFT code, once with HSE06 and twice with dielectric-dependent PBE0, 6 runs (129 atoms): 323 to 1,130 s each on 16 vCPUs (AMD EPYC, Intel Xeon).", "melt and quench of the insulator on the channel with PET-MAD, 10 runs (314 atoms): 800 to 1,915 s each on 16 vCPUs (AMD EPYC, Intel Xeon).", "r²SCAN relaxation of the stack in the DFT code, 10 runs (404 atoms): 433 to 1,512 s each on 16 vCPUs (Intel Xeon)."]}